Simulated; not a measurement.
{"step": "H in the O vacancy → the vacancy + H on a nearby anion, in a cell of charge +1", "site": "a vacancy of O", "place": "0.5 Å into the amorphous Al₂O₃ from interface 2, the lower (001) face of Si under Al₂O₃", "stack": "Al₂O₃ on Si(001)", "model": "The clean cell has 255 atoms and is 10.9 × 10.9 Å in the plane. It repeats 17 Å of Si and 15 Å of amorphous Al₂O₃, with no vacuum. The cell is a periodic stack of 17 Å of Si(001), at its own r²SCAN lattice in the plane, and 15 Å of amorphous Al₂O₃, of about 3.2 g/cm³. The channel's two faces have 24 Si–O and 4 Si–H bonds, and 2 Si–Si between their own atoms. The film has just enough oxygen to close every shell. The learned potentials NEP89 and PET-MAD melted the film and cooled it over about 110 ps, with restraints that kept the faces' chosen bonds, the layers and a small dipole, and kept it from crystallising. It was chosen from several such quenches for a clean gap and a weak field in the channel, in r²SCAN. r²SCAN made and undid 12 defects in it, to let it settle, and relaxed its atoms and its period. A real interface has many local structures, and this is only one model. The disorder of so small a cell leaves a built-in field of about 0.7 V/nm in the film, in HSE06, which shifts its levels with depth.", "method": "Plane-wave PAW DFT in our DFT code, with waves that fade out about a cutoff of 510 eV and end at 561, the one k-point (¼, ¼, ¼) and 0.01 eV of Gaussian smearing. A model of springs sketched routes for this step, with its possible partners and the sides from which they meet. A learned potential followed those, and proposed 4 routes. The meta-GGA r²SCAN took a single point at each one's top, and relaxed the ends of the lowest 3, with all atoms free in a fixed lattice. It ran a climbing-image nudged elastic band of five inner images on 1 of them. The screened hybrid HSE06 then relaxed that route's ends and band again. The values in the double range-separated hybrid HISS are single points on HSE06's structures. A charge's periodic images are removed by this study's own solution of Komsa and Pasquarello's model for layered dielectrics. A band edge is the bulk's in the same functional, lined up by the potential in its layer. Every functional's start, top and end were solved with a search for lower electronic states. This is one step at one site of one model, and another mechanism can be lower. The energies have no vibrations, tunnelling or temperature.", "known_errors": "Against 10 measured activation energies of H₂'s reaction with dangling bonds and of the H's loss, with zero-point terms, HSE06 was 0.35 eV off on average (16% of their size). That missed our marks, but beat predicting no change between like cases. The others' mean misses were: HISS 0.36 eV (17%), r²SCAN 0.39 eV (18%). At the Si and Ge of a channel, its barriers counted from H₂ in the gas were on average 0.33 eV too low (21%), and its energies to free an H atom 0.48 eV too high (18%). Some of the measured barriers count from H₂ dissolved in the oxide, which could move that first error by 0.1 eV (6%) either way. Those are all in Si, SiGe, SiC or SiO₂, and no other material's, passivant's or step's energy was checked. In 162 cases drawn at random, a wider search from another seed found a top over 0.1 eV lower in r²SCAN for 11, by up to 1.05 eV (65% of its barrier). In 124 cases, VASP's r²SCAN barrier on the same structures differed by 0.01 eV on average (0.9%).", "notes": ["In r²SCAN another route's end, with the products placed otherwise, lies 0.19 eV under this one's, so the barrier from there is that much higher."], "conventions": "The reaction energy is the end's less the start's. Each is this route's own local minimum, with the reactants or the products side by side, and their lowest form can lie well under it. Atoms keep their numbers in the clean stack, but for added ones and the site's own H, which follow those, and z runs across the layers. Each near atom is given in one periodic image, so a bond may cross the cell's edge. An IAO charge is an atom's charge in our DFT code's intrinsic atomic orbitals. This thin cell's gap is wider than the bulk's, so it can hold a carrier on atoms that it would leave in a thick layer.", "bonds_in_HSE06": {"broken": ["Si4–H256", "Al163–H256"], "formed": ["Si4–Al163", "O203–H256"]}, "barrier_eV": {"HSE06": 1.5, "HISS": 1.71, "r²SCAN": 1.48}, "reverse_barrier_eV": {"HSE06": 1.75, "HISS": 1.88, "r²SCAN": 1.62}, "reaction_energy_eV": {"HSE06": -0.25, "HISS": -0.17, "r²SCAN": -0.14}, "agreement_of_the_functionals": {"spread_of_the_barrier": "0.23 eV, or 15% of HSE06's barrier", "all_give_the_reaction_energy_one_sign": true}, "paths": {"HSE06": {"distance_along_it_angstrom": [0.0, 0.61, 1.25, 2.01, 2.8, 3.5, 4.16], "uncorrected_energy_eV": [0.0, 0.1, 0.53, 1.48, 0.14, -0.21, -0.28], "lengths_angstrom": {"Si4–Al163": [3.24, 3.27, 3.16, 2.85, 2.65, 2.58, 2.57], "Si4–H256": [1.65, 1.6, 1.56, 1.85, 2.58, 3.08, 3.28], "Al163–H256": [1.71, 1.7, 1.74, 1.78, 2.16, 2.4, 2.47], "O203–H256": [2.66, 2.45, 2.06, 1.37, 0.97, 0.98, 0.99]}}, "r²SCAN": {"distance_along_it_angstrom": [0.0, 0.63, 1.43, 2.05, 2.76, 3.53, 4.17], "uncorrected_energy_eV": [0.0, 0.11, 0.72, 1.46, 0.32, -0.11, -0.17], "lengths_angstrom": {"Si4–Al163": [3.23, 3.27, 3.07, 2.82, 2.65, 2.58, 2.57], "Si4–H256": [1.65, 1.6, 1.56, 1.85, 2.51, 3.09, 3.28], "Al163–H256": [1.71, 1.7, 1.74, 1.79, 2.12, 2.41, 2.47], "O203–H256": [2.66, 2.45, 1.94, 1.37, 0.98, 0.98, 1.0]}}}, "hydrogen's_vibrations_in_r²SCAN": {"moving_atoms_with_all_others_held": ["H256"], "harmonic_modes_per_cm": {"start": [675, 806, 1774], "top": ["1253i", 669, 1460], "end": [714, 1128, 3048]}, "zero_point_energy_to_add_eV": {"barrier": {"H": -0.07, "D": -0.049}, "reverse_barrier": {"H": -0.171, "D": -0.121}, "reaction_energy": {"H": 0.101, "D": 0.072}}}, "rates": {"about": "Estimates as (kT/h) exp(−barrier/kT), with any zero-point term above, and with no entropy or tunnelling. They are for atoms that already lie as at that end, so the supply of a reactant isn't in them. A barrier under 0.15 eV has none, nor has a path with no top between its ends, or an end that is held or that lies over a dip. The isotope ratio is from the harmonic partition functions of the modes above. An error of 0.1 eV is a factor of 18 at 125 °C, and of 6 at 400 °C.", "forward at 125 °C": {"log10_per_second": {"HSE06": -5.2, "HISS": -7.8, "r²SCAN": -4.9}, "spread_in_decades": 2.9, "rate_over_that_with_D_for_every_moving_H": 1.9}, "forward at 400 °C": {"log10_per_second": {"HSE06": 2.4, "HISS": 0.9, "r²SCAN": 2.6}, "spread_in_decades": 1.7, "rate_over_that_with_D_for_every_moving_H": 1.6}, "reverse at 125 °C": {"log10_per_second": {"HSE06": -7.1, "HISS": -8.7, "r²SCAN": -5.4}, "spread_in_decades": 3.3, "rate_over_that_with_D_for_every_moving_H": 4.4}, "reverse at 400 °C": {"log10_per_second": {"HSE06": 1.3, "HISS": 0.4, "r²SCAN": 2.3}, "spread_in_decades": 1.9, "rate_over_that_with_D_for_every_moving_H": 2.5}}, "electrons_in_HSE06": {"gap of Si, eV": 1.13, "start": {"iao_charges": {"H256": -0.23, "Si4": 0.8, "Al163": 1.32, "O203": -0.95}}, "top": {"iao_charges": {"H256": 0.2, "Si4": 0.48, "Al163": 1.23, "O203": -0.89}}, "end": {"iao_charges": {"H256": 0.41, "Si4": 0.46, "Al163": 1.02, "O203": -0.8}}}, "ends_in_HSE06": {"start": [{"atom": "H256", "bonds_angstrom": {"Si4": 1.654, "Al163": 1.711}, "bond_angles_degrees": [149.1]}, {"atom": "Si4", "bonds_angstrom": {"O118": 1.62, "H256": 1.654, "Si12": 2.306, "Si11": 2.336}, "bond_angles_degrees": [95.0, 104.0, 107.1, 109.4, 116.0, 123.5]}, {"atom": "Al163", "bonds_angstrom": {"O203": 1.656, "H256": 1.711, "O176": 1.77, "O119": 1.791}, "bond_angles_degrees": [91.4, 104.1, 106.1, 111.6, 121.4, 123.3]}, {"atom": "O203", "bonds_angstrom": {"Al163": 1.656, "Al150": 1.706}, "bond_angles_degrees": [131.0]}], "end": [{"atom": "H256", "bonds_angstrom": {"O203": 0.992}}, {"atom": "Si4", "bonds_angstrom": {"O118": 1.665, "Si12": 2.338, "Si11": 2.384, "Al163": 2.572}, "bond_angles_degrees": [101.0, 104.2, 108.7, 111.2, 114.7, 116.2]}, {"atom": "Al163", "bonds_angstrom": {"O203": 1.816, "O176": 1.828, "O119": 1.834, "Si4": 2.572}, "bond_angles_degrees": [86.3, 99.4, 101.7, 111.3, 117.4, 139.4]}, {"atom": "O203", "bonds_angstrom": {"H256": 0.992, "Al150": 1.803, "Al163": 1.816}, "bond_angles_degrees": [106.4, 120.1, 133.5]}]}, "near_atoms_in_HSE06_angstrom": {"start": {"H256": [0.93, 1.14, 0.5], "O203": [-0.95, 0.18, -1.11], "Al163": [-0.24, 1.61, -0.66], "Si4": [1.39, 0.12, 1.72], "O118": [2.37, -0.94, 0.99], "Si11": [-0.33, -1.11, 2.73], "Al150": [-1.82, -0.24, -2.52], "O119": [-1.14, 2.97, 0.07], "O121": [-2.26, -2.34, 0.13], "O176": [0.2, 2.59, -2.06], "Si3": [-1.42, -2.78, 1.41], "O211": [-0.8, -0.82, -3.85], "Si12": [2.65, 1.7, 2.83], "O247": [-1.12, -3.1, -2.36], "O223": [-2.54, 1.36, -3.0], "Si1": [-1.8, 3.31, 1.59], "O184": [-3.07, -1.43, -2.47], "Al255": [-2.7, -2.94, -1.43], "Al151": [-1.2, 2.51, -3.29], "H126": [-4.36, 0.36, 0.14], "O123": [4.0, 2.55, -0.2], "Al145": [1.1, 4.1, -2.11], "Al182": [-1.63, 4.65, -0.87], "O207": [-1.87, 4.06, -2.69]}, "top, those over 0.1 Å from the start": {"H256": [0.0, 0.0, 0.0], "O203": [-0.84, 0.22, -1.05], "Al163": [-0.1, 1.68, -0.57], "Si4": [1.19, 0.1, 1.42], "O118": [2.31, -0.98, 0.89], "Si12": [2.48, 1.64, 2.69], "O223": [-2.48, 1.37, -2.92]}, "end, those over 0.1 Å from the start": {"H256": [-1.31, -0.65, -0.45], "O203": [-1.09, 0.11, -1.05], "Al163": [-0.1, 1.5, -0.43], "Si4": [1.25, 0.28, 1.39], "O118": [2.31, -0.88, 0.86], "Si11": [-0.26, -1.03, 2.7], "Al150": [-1.86, -0.25, -2.64], "O121": [-2.07, -2.17, 0.04], "O176": [0.19, 2.46, -1.96], "Si12": [2.55, 1.68, 2.74]}}, "run_times": ["r²SCAN relaxation in our DFT code (255 atoms): 63 s on 16 vCPUs (AMD EPYC).", "r²SCAN single point with a search for lower states in our DFT code, 4 runs (255 atoms): 123 to 365 s each on 16 vCPUs (AMD EPYC, Intel Xeon).", "sketches of the reaction's routes from a model of springs: 4 s on 2 vCPUs (AMD EPYC).", "searches for saddles and their ends with a learned potential, and not DFT (255 atoms): 45 s on one shared H100.", "r²SCAN single point in our DFT code, 4 runs (255 atoms): 37 to 63 s each on 16 vCPUs (AMD EPYC, AMD EPYC 9755, Intel Xeon).", "r²SCAN relaxation of a reaction's end in our DFT code, 6 runs (255 atoms): 61 to 241 s each on 16 vCPUs (AMD EPYC, Intel Xeon, Intel Xeon Platinum 8488C).", "r²SCAN elastic band in our DFT code (255 atoms): 435 s on 16 vCPUs (AMD EPYC).", "HSE06 relaxation in our DFT code (255 atoms): 289 s on 16 vCPUs (AMD EPYC).", "HSE06 single point with a search for lower states in our DFT code (255 atoms): 433 s on 32 vCPUs (AMD EPYC).", "HSE06 relaxation of a reaction's end in our DFT code (255 atoms): 489 s on 16 vCPUs (Intel Xeon).", "HSE06 relaxation of a reaction's end in our DFT code (255 atoms): 16 s on one H100.", "HSE06 elastic band in our DFT code (255 atoms): 81 s on one H100.", "HSE06 single point with a search for lower states in our DFT code, 3 runs (255 atoms): 32 s each on one H100.", "HISS single point with a search for lower states in our DFT code, 3 runs (255 atoms): 47 to 50 s each on one H100.", "HISS single point with a search for lower states in our DFT code (255 atoms): 512 s on 32 vCPUs (AMD EPYC).", "r²SCAN displacements of hydrogen in our DFT code, 3 runs (255 atoms): 116 to 271 s each on 16 vCPUs (AMD EPYC, Intel Xeon)."]}